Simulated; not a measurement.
{"formula": "CdP3", "space_group": "Pmmn", "property": "band gap", "method": {"name": "HSE06, without phonons or spin–orbit coupling", "program": "dft", "known_error": "In our tests HSE06 closed several narrow gaps, of up to 0.3 eV, and an optical one of 0.75 eV. A zero can also be false where the real crystal has a lower symmetry."}, "values": {"band_gap_eV": 0.0}, "structure": {"origin_choice": 2, "cell": {"a": 4.297, "b": 7.48, "c": 5.281}, "sites": [["Cd", "2a", 0.25, 0.25, 0.0746], ["P", "2b", 0.25, 0.75, 0.191], ["P", "4e", 0.25, 0.5017, 0.4123]], "relaxed_in": "r²SCAN", "starting_structure": "a calculated one from the Alexandria database"}, "ground_state": {"method": "r²SCAN", "program": "dft", "energy_above_hull_meV_per_atom": 80, "band_gap_eV": 0.0, "magnetic_order": "none"}, "run_times": {"this_property": ["HSE06 single point with band energies (8 atoms, 108 k-points, bands at 11 k-points): 23 s on 16 vCPUs (Intel Xeon)."]}}